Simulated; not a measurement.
{"step": "Ti(C2H5)Br3* + H* → TiBr3* + C2H6*", "face": "Al₃Ti(110)", "about": "Part of a network of reactions for the thermal atomic layer deposition of Al3Ti on itself. The slab was cut from the crystal at rev-vdW-DF2's lattice (a = 3.833, c = 8.610 Å), and is 8.1 Å thick, with its lowest 57% of atoms held and Al outermost. In rev-vdW-DF2 it had the lowest surface energy of 23 endings of 9 low-index faces that aren't polar, each in its smallest cell, at chemical potentials midway between those of the film's equilibria with its two neighbouring solids. In rev-vdW-DF2's tests of this slab with Cl, CO and an adatom, a finer k-mesh than the energies' moved an energy of adsorption by up to 0.03 eV (1.9%), a wider cell (where the site was the same) by 0.007 eV (0.5%), and more held layers by 0.07 eV (4.5%), where the percentages are of those energies' mean size.", "method": "Plane-wave PAW DFT in our DFT code. rev-vdW-DF2 made the structures and vibrations, from starts that learned potentials proposed, and r²SCAN+rVV10, optB88-vdW and RPBE are single points on those structures. optB88-vdW is close kin to rev-vdW-DF2, so their agreement shows little, and RPBE has no dispersion, so it binds large fragments too weakly. A star marks what is adsorbed. Each fragment is alone in its cell on a clean face, where a film that grows is crowded and rough. Energies are electronic, with no zero-point energy unless they say so. The slab is Al66Ti18, with its lowest 48 atoms held, in a cell of 1.40 nm² by 27.5 Å, with a dipole correction. Its k-mesh is 2×2 shifted for structures and 3×3 shifted for energies, which are extrapolated from a Gaussian smearing of 0.2 eV. Each energy had a search for lower electronic states. rev-vdW-DF2's also tested for a magnet, and the other methods have spin only where it found one. Wavenumbers are with the slab held still, so by the reduced mass the stretch of a bond to one of its atoms is too low, by up to about half where that atom is much the lighter. Reactants and products are each at their lowest found, and apart, from runs that aren't among those timed here. Atoms count as bonded within 1.22 times the sum of their covalent radii plus 0.1 Å, and hollows of different stacking aren't told apart.", "search": "The learned potential PET-MAD began 18 scans and 40 guesses with the bonds half made, and refined the lowest, which it also tried at 24 other places. Another learned potential climbed from 32 copies of the lowest tops. DFT tried 4 of the lowest paths, and a lower one may exist. Moves between sites and conformers are taken to be faster than the step. One calculator jumped between all these structures, which is the likely cause of any warning on its trajectory's energy.", "known_errors": ["Against 15 barriers of small molecules on Ru, Rh, Ir and NiAl, derived from measurements (three are those of functionals that match molecular beams, one of them RPBE), the mean absolute error was 0.41 eV (46% of the mean size) in rev-vdW-DF2, 0.50 (55%) in r²SCAN+rVV10, 0.35 (39%) in optB88-vdW and 0.16 (18%) in RPBE. On average rev-vdW-DF2 put the 7 from the gas 0.56 eV (77%) too low, the 5 splittings on the surface 0.29 eV (31%) too low and the 3 recombinations 0.28 eV (22%) too high. In rev-vdW-DF2, 29 differences between them of over 0.2 eV (0.87 on average) were 58% off, and 86% had the right sign. So rev-vdW-DF2 missed our pass mark (0.2 eV and 25%, with differences under 50% off and 85% right in sign). RPBE met it. Trends between faces are barely tested. No measured case had a halogen, a precursor or a large ligand, or was on Mo or a silicide.", "In all 26 whole reactions that were checked against tabulated enthalpies (of metal halides, carbonyls and RuO₄), all four methods put the way from the gaseous precursor to the film too far uphill, by a mean 1.6 to 1.9 eV a molecule (47% to 57% of the mean size). Their spread doesn't show this error, and how it's shared among the steps is unknown.", "A random 162 steps were searched again on PET-MAD alone, about three times as hard and from another seed. In rev-vdW-DF2 its top was over 0.1 eV lower (about 14% of a typical barrier) in 24, and that much higher in 11. Only 10 of the lower ones were converged saddles that lead to the products, and those were at most 0.5 eV lower.", "As a test of the program alone, VASP made r²SCAN+rVV10 single points on the same structures for 1099 steps of smaller fragments without spin. Its barriers differed from our DFT code's by a mean 0.004 eV (0.6% of their mean size), and by at most 0.03."], "outcome": "The top is a saddle that was converged on DFT's forces, with a negative curvature along its mode. DFT relaxations from its two sides gave the structures before and after it. Those could stop at 0.05 eV/Å, so either may be a shelf and no true minimum.", "top_above_the_reactants_eV": {"rev-vdW-DF2": 0.84, "r²SCAN+rVV10": 0.85, "optB88-vdW": 0.82, "RPBE": 0.57, "range": "0.28 eV, 36% of their mean size (0.03 eV without RPBE)"}, "reaction_energy_eV": {"rev-vdW-DF2": -0.29, "r²SCAN+rVV10": -0.39, "optB88-vdW": -0.32, "RPBE": -0.88, "range": "0.59 eV, 126% of their mean size (0.10 eV without RPBE)", "signs": "agree"}, "rates": {"about": "By transition-state theory, at kT/h over the highest in free energy of the top and the two sides, with no tunnelling, diffusion or count of equivalent paths. Where two fragments meet, a constant is per site, and is to be multiplied by both coverages. The adsorbate's atoms vibrate harmonically on a rigid slab, with imaginary modes and those under 50 cm⁻¹ raised to that, which understates the entropy of what is loosely bound.", "°C": [200, 300, 400], "forward": {"rev-vdW-DF2_zero_point_change_to_the_top_eV": -0.02, "rev-vdW-DF2_prefactor_over_the_top_at_300_°C_per_s": "2.6e+13", "log10_rate_constant_per_s": {"rev-vdW-DF2": [4.7, 6.2, 7.4], "r²SCAN+rVV10": [4.6, 6.2, 7.3], "optB88-vdW": [4.8, 6.4, 7.5], "RPBE": [7.5, 8.6, 9.4], "range": [2.9, 2.4, 2.1], "range_without_RPBE": [0.2, 0.2, 0.2]}}, "backward": {"rev-vdW-DF2_zero_point_change_to_the_top_eV": -0.14, "rev-vdW-DF2_prefactor_over_the_top_at_300_°C_per_s": "1.7e+10", "log10_rate_constant_per_s": {"rev-vdW-DF2": [-0.3, 1.5, 2.8], "r²SCAN+rVV10": [-1.5, 0.5, 2.0], "optB88-vdW": [-0.5, 1.3, 2.7], "RPBE": [-3.8, -1.4, 0.4], "range": [3.5, 2.9, 2.4], "range_without_RPBE": [1.2, 1.0, 0.8]}}}, "in_rev-vdW-DF2": {"apart": {"Ti(C2H5)Br3*": "Ti to 4 Al and 1 Ti; Br to 1 Al (×3); C to 1 Al", "H*": "H to 2 Al and 1 Ti", "TiBr3*": "Ti to 4 Al and 1 Ti; Br to 1 Al (×3)", "C2H6*": "no bond to the slab"}, "along_the_path": {"before": {"eV_against_the_top_on_the_structures_mesh": -0.12, "parting_Ti1–C5_Å": 2.16, "forming_C5–H12_Å": 2.08, "bonded": "Ti to 3 Al and 1 Ti; Br to 1 Al (×3); H to 1 Al"}, "top": {"eV_against_the_top_on_the_structures_mesh": 0.0, "parting_Ti1–C5_Å": 2.3, "forming_C5–H12_Å": 1.59, "bonded": "Ti to 3 Al and 1 Ti; Br to 1 Al (×3); H to 1 Al"}, "after": {"eV_against_the_top_on_the_structures_mesh": -1.1, "parting_Ti1–C5_Å": 4.79, "forming_C5–H12_Å": 1.1, "bonded": "Ti to 4 Al and 1 Ti; Br to 1 Al (×3)"}}, "at_the_top": {"bonds_to_the_slab_Å": {"Ti1–Al(s)": [2.74, 3.04, 3.11], "Ti1–Ti(s)": [3.02], "Br2–Al(s)": [2.5], "Br3–Al(s)": [2.5], "Br4–Al(s)": [2.49], "H12–Al(s)": [1.85]}, "own_bonds_Å": {"Ti1–Br2": 2.72, "Ti1–Br3": 2.63, "Ti1–Br4": 2.68, "Ti1–C5": 2.3, "C5–C8": 1.52, "Ti1–H12": 1.77}, "bader_charge_e": -1.54, "bader_charges_e": {"Ti1": 1.32, "Br2": -0.73, "Br3": -0.69, "Br4": -0.72, "C5": -0.24, "C8": 0.03}, "work_function_eV": {"clean": 4.3, "with_it": 4.46}, "d_band_centre_of_the_bonded_atoms_when_clean_eV": 1.23, "largest_move_of_a_slab_atom_Å": 0.14, "wavenumbers_cm-1": "640i 25 40 45 75 93 96 107 118 125 126 138 143 162 201 214 237 327 342 655 727 885 947 992 1117 1205 1359 1376 1433 1441 1601 2871 2914 2971 2996 3015", "structure_Å": "Ti1 0.00 0.00 1.72; Br2 1.92 1.74 2.54; Br3 1.77 -1.75 2.57; Br4 -1.55 2.07 2.44; C5 -1.33 -0.96 3.34; H6 -2.31 -0.47 3.23; H7 -0.73 -0.38 4.07; C8 -1.49 -2.40 3.78; H9 -2.05 -2.46 4.72; H10 -0.52 -2.90 3.93; H11 -2.05 -2.99 3.03; H12 -1.05 -1.43 1.84; Ti(s) 0.34 0.25 -1.26; Al(s) -1.04 -1.92 0.06; Al(s) -1.01 2.40 0.03; Al(s) 1.72 -1.88 0.07; Al(s) 1.73 2.35 0.12"}}, "doubts": ["Some of these results are doubtful; see the notes after them."], "notes_on_the_results": {"doubts": ["TiBr3* has a moment in r²SCAN+rVV10 that differs from rev-vdW-DF2's by over 2 μB, so that energy may include the slab's own magnetism.", "TiBr3* had the program's warning on its electronic state: unconfirmed state."]}, "run_times": ["a search for a fragment's poses with the learned potential PET-MAD (95 atoms): 562 s on 16 vCPUs (AMD EPYC).", "a search for a step's saddles with the learned potential PET-MAD (96 atoms): 2,511 s on 16 vCPUs (Intel Xeon).", "rev-vdW-DF2 search for a saddle and its ends in our DFT code, with the learned potential PET-MAD choosing the steps, 2 runs (96 atoms): 463 to 883 s each on 16 vCPUs (AMD EPYC).", "rev-vdW-DF2 relaxation of a slab in our DFT code (84 atoms): 22 s on 16 vCPUs (AMD EPYC).", "rev-vdW-DF2 single point on a slab in our DFT code, with a search for lower electronic states, 3 runs (84 to 96 atoms): 15 to 220 s each on 16 vCPUs (AMD EPYC).", "r²SCAN+rVV10 single point on a slab in our DFT code, with a search for lower electronic states, 2 runs (84 to 96 atoms): 85 to 285 s each on 16 vCPUs (AMD EPYC, Intel Xeon).", "optB88-vdW single point on a slab in our DFT code, with a search for lower electronic states, 2 runs (84 to 96 atoms): 29 to 53 s each on 16 vCPUs (AMD EPYC).", "RPBE single point on a slab in our DFT code, with a search for lower electronic states, 2 runs (84 to 96 atoms): 21 to 37 s each on 16 vCPUs (AMD EPYC).", "searches for saddles and their ends with a learned potential, and not DFT (96 atoms): 19 s on one shared H100.", "rev-vdW-DF2 force constants of an adsorbate by finite differences in our DFT code, 2 runs (96 atoms): 476 to 842 s each on 16 vCPUs (AMD EPYC)."]}